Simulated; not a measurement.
{"formula": "Pr4V5Si4O22", "space_group": "P-1", "property": "effective masses", "method": {"name": "r²SCAN+U without spin–orbit coupling or phonons, as the bare bands' conductivity masses, averaged over each edge's carriers at 300 K", "program": "Our DFT code and BoltzTraP2 26.3.1", "known_error": "We have no test on magnets, whose masses depend strongly on the functional and the U."}, "notes": ["A carrier's mass is the harmonic mean over directions.", "The distance to the next band is the least at one k-point, among the states within 0.1 eV of the edge.", "A density-of-states mass is that of one band with both spins which would hold as many carriers.", "Real 4f levels, which are left out, can lie within the gap, and then take the place of a band edge.", "The moments are held in their order, which a real crystal may have lost at 300 K. Another order, even of nearly the same energy, can halve or double a heavy mass.", "Values are capped at 50 mₑ. A heavier mass is only rough, and the interpolation's noise can make it far too light.", "These masses can depend strongly on the U, and with the same U two codes differed by a quarter in one of our tests. Real carriers in such a crystal may hop as small polarons, which are left out.", "Coordinates of k are in the reciprocal axes of the conventional cell.", "The remaining notes are on the crystal's structure and ground state.", "Pr is calculated as trivalent, with its 4f electrons held in the core, so their moment and levels are left out. Its PAW file is pslibrary's, regenerated with an added f projector that was set by agreement with VASP.", "Pr's filled 4f level can really lie above the anions' bands, and narrow the gap greatly.", "In our tests on oxides, the gap in r²SCAN with a U missed measured ones by 0.5 eV on average, and was about as often too wide as too narrow.", "r²SCAN+U can choose the wrong magnetic order, or give one to a crystal that really has none.", "With a U, an order of the d orbitals can distort a crystal far more than it really does."], "caution": "Some of these results are doubtful; see the notes after them.", "structure": {"cell": {"a": 5.627, "b": 7.264, "c": 11.09, "alpha": 80.19, "beta": 89.73, "gamma": 67.57}, "sites": [["Pr", "2i", 0.1349, 0.713, 0.2573], ["Pr", "2i", 0.4182, 0.1446, 0.2516], ["V", "1a", 0, 0, 0], ["V", "1b", 0, 0, 0.5], ["V", "1c", 0, 0.5, 0], ["V", "1d", 0.5, 0, 0], ["V", "1e", 0.5, 0.5, 0], ["Si", "2i", 0.202, 0.5921, 0.73], ["Si", "2i", 0.3646, 0.2761, 0.5432], ["O", "2i", 0.0132, 0.4498, 0.1835], ["O", "2i", 0.0688, 0.8216, 0.6598], ["O", "2i", 0.1504, 0.6996, 0.0144], ["O", "2i", 0.2083, 0.1264, 0.5827], ["O", "2i", 0.238, 0.044, 0.8692], ["O", "2i", 0.2534, 0.4345, 0.637], ["O", "2i", 0.2725, 0.9567, 0.1287], ["O", "2i", 0.3206, 0.3772, 0.4023], ["O", "2i", 0.3327, 0.8492, 0.4092], ["O", "2i", 0.3605, 0.2871, 0.021], ["O", "2i", 0.4641, 0.5487, 0.8088]], "relaxed_in": "r²SCAN+U (U = 1 eV on V)", "starting_structure": "a calculated one from the Materials Project"}, "values": {"electron_mass_mₑ": 1.7, "electron_masses_by_direction_mₑ": {"at 3° from a": 0.64, "at 11° from the normal to the ac plane": 6.1, "normal to the ab plane": "over 50"}, "electron_density_of_states_mass_mₑ": 2.2, "effective_density_of_conduction_states_at_300_K_per_cm3": 8.3e+19, "conduction_bottom_at": "zone-boundary point k = (0.5, 0.5, 0.5)", "distance_to_the_next_conduction_band_of_its_spin_eV": 0.21, "distance_to_the_conduction_bottom_of_the_other_spin_eV": 0.75, "hole_mass_mₑ": 2.7, "hole_masses_by_direction_mₑ": {"at 13° from [1−10]": 1.6, "at 3° from [110]": 2.0, "normal to the ab plane": "over 50"}, "hole_density_of_states_mass_mₑ": 4.3, "effective_density_of_valence_states_at_300_K_per_cm3": 2.2e+20, "valence_top_at": "near k = (0.37, 0.71, 0.29)", "distance_to_the_next_valence_band_of_its_spin_eV": 0.01, "distance_to_the_valence_top_of_the_other_spin_eV": 2.31}, "ground_state": {"method": "r²SCAN+U", "program": "our DFT code", "energy_above_hull_meV_per_atom": 0, "magnetic_order_without_4f_moments": "ferromagnetic", "kind_of_order_is_decided_in_this_method": false}, "notes_on_the_results": {"notes": ["Electrons, whose edge lies at the zone-boundary point k = (0.5, 0.5, 0.5): 0.64 mₑ at 3° from a, 6.07 at 11° from the normal to the ac plane and 210 normal to the ab plane, with a harmonic mean of 1.72. Their density-of-states mass, that of one band with both spins which would hold as many carriers as all their valleys do, is 2.23 mₑ. At the edge's own wavevector, the next band of its spin lies 0.31 eV higher. Among the states within 0.1 eV of the edge, that vertical distance falls to about 0.21 eV. The other spin's edge lies about 0.75 eV higher.", "Holes, whose edge lies at a point near k = (0.37, 0.71, 0.29): 1.62 mₑ at 13° from [1−10], 2.01 at 3° from [110] and 2200 normal to the ab plane, with a harmonic mean of 2.69. Their density-of-states mass, that of one band with both spins which would hold as many carriers as all their valleys do, is 4.28 mₑ. At the edge's own wavevector, the next band of its spin lies 0.16 eV lower. Among the states within 0.1 eV of the edge, that vertical distance falls to about 0.01 eV. The other spin's edge lies about 2.31 eV lower.", "HSE06 puts the valence top at zone-boundary point k = (0.5, 0.5, 0.5), so the holes' masses may differ from these.", "The gap of these bands, 0.37 eV, is well under HSE06's, 1.31, but HSE06 can overstate the gaps of such compounds, so either may be the nearer.", "The real crystal may be a metal, without these band edges.", "A check of the slopes at some points suggests that the interpolation makes the holes about 12% too heavy.", "The remaining notes are on the crystal's structure and ground state.", "The crystal's relaxation began in space group C2/m with 35 atoms in the primitive cell, and didn't keep that symmetry.", "The magnetic order is undecided, since the lowest states are too close to rank with confidence."]}, "run_times": {"this_property": ["Our DFT code, r²SCAN+U single point with band energies, 6 runs (35 atoms, 128 k-points, spin-polarised): from 66 s (bands at 1 k-point) to 3.0 min (bands at 320 k-points) on 16 vCPUs (AMD EPYC), summing to 13 min.", "BoltzTraP2, band interpolation and Boltzmann transport (35 atoms, 9 bands, 599 irreducible k-points): 9 s on 4 vCPUs (AMD EPYC).", "Together these used 3.5 vCPU-hours."]}}